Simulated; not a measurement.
{"formula": "C12H11ClN4O2", "space_group": "P-1", "property": "electric field gradients and quadrupole couplings", "method": {"name": "r²SCAN+rVV10", "program": "dft", "known_error": "In our tests on 74 crystals, 83 quadrupole couplings of various elements lay typically 10% from the measured ones, and within 25% four times in five, though small ones can be far off."}, "notes": ["The gradients are for atoms at rest. Vzz is the tensor's principal value of largest size. A coupling is the size of eQVzz/h, for the isotope's tabulated quadrupole moment Q (Stone, IAEA, INDC(NDS)-0833, 2021). A site's number counts its element's sites in the structure's order.", "Our tests had no ²H, and no ¹⁴N in a molecule. Where water or a CH₃, NH₃ or NH₄ group turns, a measured coupling is an average, and can be far smaller.", "The remaining notes are on the crystal's structure and ground state.", "In a crystal of molecules, the gap in r²SCAN+rVV10 was typically 35 to 45% narrower than by G₀W₀ in our tests."], "caution": "Some of these results are doubtful; see the notes after them.", "structure": {"cell": {"a": 6.533, "b": 7.211, "c": 12.919, "alpha": 98.35, "beta": 98.07, "gamma": 90.51}, "sites": [["C", "2i", 0.0296, 0.2703, 0.4802], ["C", "2i", 0.0633, 0.1866, 0.2958], ["C", "2i", 0.1279, 0.9102, 0.7211], ["C", "2i", 0.1424, 0.2739, 0.3979], ["C", "2i", 0.1438, 0.6967, 0.1179], ["C", "2i", 0.1647, 0.8192, 0.5393], ["C", "2i", 0.1747, 0.1976, 0.207], ["C", "2i", 0.244, 0.9123, 0.6388], ["C", "2i", 0.2886, 0.4708, 0.7379], ["C", "2i", 0.3491, 0.7698, 0.1017], ["C", "2i", 0.3645, 0.5858, 0.8402], ["C", "2i", 0.4229, 0.2191, 0.0371], ["H", "2i", 0.0203, 0.7644, 0.0721], ["H", "2i", 0.0884, 0.338, 0.559], ["H", "2i", 0.1115, 0.1207, 0.1303], ["H", "2i", 0.1318, 0.7296, 0.2017], ["H", "2i", 0.1211, 0.5468, 0.0907], ["H", "2i", 0.1354, 0.4137, 0.7414], ["H", "2i", 0.1908, 0.9806, 0.7994], ["H", "2i", 0.2923, 0.3455, 0.4116], ["H", "2i", 0.2826, 0.5561, 0.6745], ["H", "2i", 0.3953, 0.9811, 0.6533], ["H", "2i", 0.3921, 0.3556, 0.7214], ["O", "2i", 0.281, 0.1141, 0.9926], ["O", "2i", 0.4657, 0.8699, 0.1686], ["N", "2i", 0.2744, 0.5991, 0.924], ["N", "2i", 0.3421, 0.2994, 0.223], ["N", "2i", 0.4037, 0.7169, 0.0008], ["N", "2i", 0.4531, 0.3089, 0.1421], ["Cl", "2i", 0.3089, 0.8082, 0.4355]], "relaxed_in": "r²SCAN+rVV10", "starting_structure": "a measured one from the Crystallography Open Database"}, "values": {"sites": {"C1": {"Vzz_1e21_V_per_m2": 2.61, "asymmetry": 0.3}, "C2": {"Vzz_1e21_V_per_m2": 2.41, "asymmetry": 0.43}, "C3": {"Vzz_1e21_V_per_m2": 3.31, "asymmetry": 0.1}, "C4": {"Vzz_1e21_V_per_m2": 3.2, "asymmetry": 0.06}, "C5": {"Vzz_1e21_V_per_m2": 1.17, "asymmetry": 0.32}, "C6": {"Vzz_1e21_V_per_m2": -3.73, "asymmetry": 0.58}, "C7": {"Vzz_1e21_V_per_m2": 3.33, "asymmetry": 0.42}, "C8": {"Vzz_1e21_V_per_m2": 2.69, "asymmetry": 0.28}, "C9": {"Vzz_1e21_V_per_m2": 1.39, "asymmetry": 0.08}, "C10": {"Vzz_1e21_V_per_m2": -3.66, "asymmetry": 0.99}, "C11": {"Vzz_1e21_V_per_m2": -2.63, "asymmetry": 0.22}, "C12": {"Vzz_1e21_V_per_m2": -1.63, "asymmetry": 0.56}, "H1": {"Vzz_1e21_V_per_m2": 2.67, "asymmetry": 0.02, "isotope": "2H", "quadrupole_coupling_size_MHz": 0.184, "highest_NQR_line_MHz": 0.139}, "H2": {"Vzz_1e21_V_per_m2": 2.95, "asymmetry": 0.07, "isotope": "2H", "quadrupole_coupling_size_MHz": 0.204, "highest_NQR_line_MHz": 0.157}, "H3": {"Vzz_1e21_V_per_m2": 2.69, "asymmetry": 0.05, "isotope": "2H", "quadrupole_coupling_size_MHz": 0.186, "highest_NQR_line_MHz": 0.142}, "H4": {"Vzz_1e21_V_per_m2": 2.82, "asymmetry": 0.04, "isotope": "2H", "quadrupole_coupling_size_MHz": 0.195, "highest_NQR_line_MHz": 0.148}, "H5": {"Vzz_1e21_V_per_m2": 2.83, "asymmetry": 0.03, "isotope": "2H", "quadrupole_coupling_size_MHz": 0.195, "highest_NQR_line_MHz": 0.148}, "H6": {"Vzz_1e21_V_per_m2": 2.84, "asymmetry": 0.05, "isotope": "2H", "quadrupole_coupling_size_MHz": 0.196, "highest_NQR_line_MHz": 0.149}, "H7": {"Vzz_1e21_V_per_m2": 2.71, "asymmetry": 0.05, "isotope": "2H", "quadrupole_coupling_size_MHz": 0.187, "highest_NQR_line_MHz": 0.143}, "H8": {"Vzz_1e21_V_per_m2": 2.86, "asymmetry": 0.05, "isotope": "2H", "quadrupole_coupling_size_MHz": 0.198, "highest_NQR_line_MHz": 0.151}, "H9": {"Vzz_1e21_V_per_m2": 2.78, "asymmetry": 0.05, "isotope": "2H", "quadrupole_coupling_size_MHz": 0.192, "highest_NQR_line_MHz": 0.146}, "H10": {"Vzz_1e21_V_per_m2": 2.87, "asymmetry": 0.05, "isotope": "2H", "quadrupole_coupling_size_MHz": 0.198, "highest_NQR_line_MHz": 0.151}, "H11": {"Vzz_1e21_V_per_m2": 2.76, "asymmetry": 0.05, "isotope": "2H", "quadrupole_coupling_size_MHz": 0.19, "highest_NQR_line_MHz": 0.145}, "O1": {"Vzz_1e21_V_per_m2": -13.9, "asymmetry": 0.44, "isotope": "17O", "quadrupole_coupling_size_MHz": 8.6, "highest_NQR_line_MHz": 2.49}, "O2": {"Vzz_1e21_V_per_m2": -16.7, "asymmetry": 0.08, "isotope": "17O", "quadrupole_coupling_size_MHz": 10.4, "highest_NQR_line_MHz": 3.1}, "N1": {"Vzz_1e21_V_per_m2": 8.89, "asymmetry": 0.83, "isotope": "14N", "quadrupole_coupling_size_MHz": 4.4, "highest_NQR_line_MHz": 4.21}, "N2": {"Vzz_1e21_V_per_m2": -10.6, "asymmetry": 0.67, "isotope": "14N", "quadrupole_coupling_size_MHz": 5.23, "highest_NQR_line_MHz": 4.8}, "N3": {"Vzz_1e21_V_per_m2": -8.28, "asymmetry": 0.45, "isotope": "14N", "quadrupole_coupling_size_MHz": 4.09, "highest_NQR_line_MHz": 3.53}, "N4": {"Vzz_1e21_V_per_m2": -7.69, "asymmetry": 0.55, "isotope": "14N", "quadrupole_coupling_size_MHz": 3.8, "highest_NQR_line_MHz": 3.37}, "Cl": {"Vzz_1e21_V_per_m2": 34.7, "asymmetry": 0.15, "Vzz_axis": "towards a neighbouring C", "isotope": "35Cl", "quadrupole_coupling_size_MHz": 68.5, "highest_NQR_line_MHz": 34.4}}}, "ground_state": {"method": "r²SCAN+rVV10", "program": "dft", "energy_above_hull_meV_per_atom": 301, "magnetic_order": "none"}, "notes_on_the_results": {"notes": ["By Löwdin's projections, Cl's p orbital along the axis of Vzz holds 1.28 electrons, and the two across it 1.94 each on average. These counts move charge from anions to cations, so they compare only between sites with like neighbours, and to about 0.03 electron. In our tests such counts followed large changes of a gradient, but not always those of about 10%.", "Where the asymmetry is near 1, Vzz's sign and axis say little.", "The remaining notes are on the crystal's structure and ground state.", "Its volume ends 6% smaller than in the measured structure from which it began. The calculation leaves out thermal and zero-point expansion."]}, "run_times": {"this_property": ["r²SCAN+rVV10 single point with electric field gradients (60 atoms, 80 k-points): 16 s on 16 vCPUs (AMD EPYC).", "r²SCAN+rVV10 single point (60 atoms, 80 k-points): 29 s on 16 vCPUs (AMD EPYC).", "Together these used 12 vCPU-minutes."]}}